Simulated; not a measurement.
{"formula": "Cu12GaAl3", "space_group": "P4/mmm", "property": "optical response and colour of a metal", "method": {"name": "r²SCAN", "program": "dft", "known_error": "In our tests on 21 metals, its reflectance near 633 nm missed the measured one by 4 percentage points in the median, but by 19 to 28 in copper, TiN and AuAl₂, and in an earlier test by 38 in VN."}, "notes": ["The spectrum is that of independent particles, without local fields or spin–orbit coupling. The free electrons' damping isn't calculated, but taken as 0.1 eV. The transitions between bands are smeared by 0.1 eV, and their lifetimes, which would smooth peaks and dips, are left out.", "A reflectance is a flat surface's at normal incidence, and the colour is that of its mirror reflection in daylight. They and ε are means over polarisations. The film is free-standing and has that mean ε, and the sunlight is AM1.5G. The sphere is far smaller than the wavelength, and a value for a range is a mean over photon energy. The dip is the lowest clear local minimum from 390 to 750 nm, and its place is only rough.", "r²SCAN puts the filled d bands of Cu too high, so any transitions from them begin too low, in a true metal by some tenths of an eV.", "The lowest plasmon is taken as the first energy at which ε₁ rises through zero with an ε₂ under 2, or under 5 if that zero is sharp. The strongest peak of energy loss can lie far higher. Over 8 eV ε₁ often grazes zero, so the plasmon can be many eV wide, and another zero could have counted. Its energy hasn't been tested against measurement."], "values": {"unscreened_plasma_energy_of_free_electrons_eV": 8.58, "polarisation_of_plasmon_and_onset": "none, as they are those of the mean ε", "lowest_plasmon_eV": 16.64, "interband_onset_eV": null, "reflectance_percent": {"450 nm": 52, "550 nm": 47, "633 nm": 76, "650 nm": 82}, "permittivity_at_633_nm": {"ε1": -8.3, "ε2": 4.1}, "dip_in_reflectance": {"wavelength_nm": 520, "reflectance_percent": 46}, "interband_ε2": {"0.5 eV": 30, "0.75 eV": 6.4, "1 eV": 2.6, "1.25 eV": 1.6, "1.5 eV": 1.3, "2 eV": 3.8, "3 eV": 11, "5 eV": 7.2}, "plasmonic_quality_−ε1/ε2_at_633_nm": 2.0, "colour_CIELAB": {"L*": 77, "a*": 16, "b*": 1, "C*": 16}, "sunlight_absorbed_by_an_opaque_piece_percent": 22, "daylight_through_a_10_nm_film_percent": 46, "width_of_hyperbolic_range_eV": 0.0, "absorption_of_a_small_sphere_in_water_um2_per_um3": {"400 to 700 nm": 24, "700 to 1350 nm": 0.94}, "mean_interband_ε2_from_800_to_2500_nm": 5.6}, "structure": {"cell": {"a": 3.651, "c": 14.516}, "sites": [["Cu", "1a", 0, 0, 0], ["Cu", "1b", 0, 0, 0.5], ["Cu", "2g", 0, 0, 0.2498], ["Cu", "4i", 0, 0.5, 0.1254], ["Cu", "4i", 0, 0.5, 0.3751], ["Ga", "1c", 0.5, 0.5, 0], ["Al", "1d", 0.5, 0.5, 0.5], ["Al", "2h", 0.5, 0.5, 0.2503]], "relaxed_in": "r²SCAN", "starting_structure": "a calculated one from the Alexandria database"}, "ground_state": {"method": "r²SCAN", "program": "dft", "energy_above_hull_meV_per_atom": 11, "magnetic_order": "none"}, "notes_on_the_results": {"notes": ["With the transitions between bands, the lowest plasmon lies at 16.64 eV, where the mean ε₁ rises through zero and ε₂, with the free electrons' part, is 0.97.", "Up to 8 eV, the mean ε₂ of the transitions between bands has local peaks of 12 at 2.7 eV and 7.1 at 5.0 eV. It is already over 1 at 0.3 eV, the lowest energy that is looked at, so no onset is given. A clear window, in which it stays under 1 just above the plasmon, is looked for only where the plasmon lies under 5 eV.", "At 633 nm, depending on the polarisation, it reflects 77% across c and 75% along c, a contrast of 2 points.", "Between 0.5 and 5 eV, a small sphere of it in water absorbs with its most prominent peak at 4.36 eV, where its cross-section for each volume is 80 μm² per μm³ and ε is −2.2 + 5.5i. The sphere's plasmon needs ε₁ near −3.5 and a small ε₂."]}, "run_times": {"this_property": ["r²SCAN single point with independent-particle optics (16 atoms, 288 k-points, 192 bands, k·p interpolation between the k-points): 1.7 min on 4 vCPUs (AMD EPYC)."]}}